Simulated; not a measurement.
{"formula": "Rb2CrI2Cl2", "space_group": "Cmce", "property": "orbital make-up of the electronic states", "method": {"name": "r²SCAN+U+rVV10 (U = 1 eV on Cr), with Löwdin's projections of the states", "program": "our DFT code", "known_error": "In our tests on eleven compounds of Cr to Ni, VASP's U, which acts on other orbitals than our DFT code's, gave the d states 1 to 9 points more of the valence edge, in one made the lowest empty state another band's, and moved the d states' centre up by up to 0.4 eV and the anion's p down by up to 0.6 in the five where those were compared, while another choice of orbitals often changes a share by 10 to 60% of itself."}, "notes": ["Our DFT code projects the states on free atoms' orbitals, made orthogonal by Löwdin's method, and our own script averages over energy, so counts and shares are approximate.", "A shell's centre is the mean energy of the middle 80% of its filled states, over all its element's atoms, and its marks are the means around their 10% and 90% points. Its count includes its share of the bonds, so a formally empty shell has one too.", "Energies are from the valence-band top, and states are counted down to −17 eV. A shell may have gaps between its marks, so its centre is a mean and needn't be a level. Weight in a distant band can pull a mark far out, and the centre too.", "The U lowers the filled states of the shell that it acts on and raises the empty ones, so these figures depend on its size.", "The shares of the highest filled and the lowest empty state are means over any states that are degenerate with them. Those within 0.3 eV can differ, since a flatter band nearby can outweigh that state.", "The rest of the states lies in shells that aren't named, such as most elements' outer s, or in no orbital, as between the atoms. Most metals' empty p shells aren't projected on, so their neighbours' counts and shares take in part of that weight.", "These states are calculated without spin–orbit coupling, which would split I 5p and Rb 4p.", "The remaining notes are on the crystal's structure and ground state.", "In our tests on five chlorides and bromides, the gap in r²SCAN with a U was up to 1.5 eV too narrow.", "r²SCAN+U+rVV10 can choose the wrong magnetic order, or give one to a crystal that really has none."], "caution": "The crystal's structure or ground state is in some doubt; see the notes after the results.", "values": {"filled_shells": {"Rb 4p": {"electrons_per_atom": 6.0, "centre_eV": -10.54, "lower_mark_eV": -10.6, "upper_mark_eV": -10.4}, "Cr 3d": {"electrons_per_atom": 4.7, "centre_eV": -1.78, "lower_mark_eV": -4.2, "upper_mark_eV": -0.4}, "I 5p": {"electrons_per_atom": 5.6, "centre_eV": -1.92, "lower_mark_eV": -3.2, "upper_mark_eV": -1.3}, "Cl 3p": {"electrons_per_atom": 5.6, "centre_eV": -3.59, "lower_mark_eV": -4.8, "upper_mark_eV": -2.0}}, "shares_within_0.3_eV_of_the_valence_band_top_percent": {"Cr 3d": 70, "Cl 3p": 13, "I 5p": 10, "the rest": 7}, "shares_within_0.3_eV_of_the_conduction_band_bottom_percent": {"Cr 3d": 63, "I 5p": 19, "Cl 3p": 11, "the rest": 7}, "shares_of_the_highest_filled_state_percent": {"Cr 3d": 65, "Cl 3p": 16, "I 5p": 12, "the rest": 7}, "shares_of_the_lowest_empty_state_percent": {"Cr 3d": 65, "I 5p": 18, "Cl 3p": 9, "the rest": 8}, "other_spins_edge_below_the_valence_band_top_eV": 1.27, "other_spins_edge_above_the_conduction_band_bottom_eV": 2.19, "top_and_bottom_have_opposite_spins": false}, "structure": {"cell": {"a": 17.417, "b": 7.324, "c": 7.324}, "sites": [["Rb", "8d", 0.3733, 0, 0], ["Cr", "4a", 0, 0, 0], ["I", "8d", 0.162, 0, 0], ["Cl", "8f", 0, 0.2311, 0.2311]], "relaxed_in": "r²SCAN+U+rVV10 (U = 1 eV on Cr)", "starting_structure": "a calculated one from the Materials Project"}, "ground_state": {"method": "r²SCAN+U+rVV10", "program": "our DFT code", "energy_above_hull_meV_per_atom": 0, "magnetic_order": "ferromagnetic", "kind_of_order_is_decided_in_this_method": false}, "notes_on_the_results": {"notes": ["The highest energy at which Rb 4p holds most of the states is −10.38 eV, and the next band begins 4.55 eV above that.", "The remaining notes are on the crystal's structure and ground state.", "Learned potentials relaxed some other structures of this formula and put them higher, and DFT didn't calculate them, so one may still be lower.", "The magnetic order is undecided, since the lowest states are too close to rank with confidence.", "The gap depends on the order: in r²SCAN+U+rVV10 and on the same k-points, another state, with opposed spins and no net moment, has a gap that is 0.09 eV wider.", "The electrons with a U may settle in several states, and this is the lowest that a search found in this cell."]}, "run_times": {"this_property": ["Our DFT code, r²SCAN+U+rVV10 single point with density of states (14 atoms, 4×4×4 k-mesh, 8×8×8 k-mesh for the density of states, spin-polarised): 2.1 min on 16 vCPUs (Intel Xeon)."]}}